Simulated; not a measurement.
{"formula": "Mn5Sn(PO4)6", "space_group": "P1", "property": "relaxed structure and formation energy", "method": {"name": "r²SCAN+U (U = 1.7 eV on Mn)", "program": "dft", "known_error": "On oxides and halides with a U in our tests, it missed measured formation enthalpies by 0.03 eV per atom and volumes by 1% on average. Its competing phases and elements may have used any of our builds. Put on one zero, their energies agreed within 0.13 meV per atom in nine of ten, but about one magnetic run in fifty ended in another state."}, "notes": ["A learned potential took the relaxation's first steps, and DFT finished it. No distortion of lower symmetry was looked for, except any that an order of spins or orbitals brings, so the crystal may be unstable against one.", "The values with spin–orbit coupling rest on a further run, with no atom moved and the spins started along c. All the others leave it out.", "The hull is built from a list of measured and predicted phases of these elements, in the same method. Most of those were relaxed by a learned potential and then loosely by DFT, which in a few left the potential's cell as it was.", "The energies of the metals with a U, and of O₂, F₂ and Cl₂, each have a shift that is fitted to measured formation enthalpies.", "A label such as Mn1 counts that element's sites, in the structure's order.", "The formation energy is relative to Mn's fitted energy, grey Sn, black P (measured enthalpies usually start from red P or else from white P, which lies higher) and O₂'s fitted energy.", "In our tests on oxides of divalent Mn or Ni, the gap in r²SCAN with a U was mostly too narrow, by up to 1.8 eV.", "r²SCAN+U can choose the wrong magnetic order, or give one to a crystal that really has none.", "With a U, an order of the d orbitals can distort a crystal far more than it really does."], "caution": "Some of these results are doubtful; see the notes after them.", "values": {"formation_energy_eV_per_atom": -2.3, "energy_above_hull_meV_per_atom": 42, "band_gap_eV": 0.68, "gap_is_direct": false, "least_direct_gap_eV": 1.14, "density_g_per_cm3": 3.61, "volume_Å3_per_atom": 12.3, "magnetic_order": "ferrimagnetic", "kind_of_order_is_decided_in_this_method": true, "net_moment_μB_per_formula_unit": 5.0, "formation_energy_with_spin_orbit_eV_per_atom": -2.3, "band_gap_with_spin_orbit_eV": 0.68, "dimensions_of_bonding": 3, "is_polar": true, "nearest_neighbours_Å": {"P–O": 1.49, "Mn–O": 1.85, "Sn–O": 1.99}, "neighbours": {"Mn1 and Mn4": "6 O at 1.85 to 2.22 Å [MnO₆ octahedron, uneven bonds, angles 78 to 100°]", "Mn2": "6 O at 2.14 to 2.28 Å", "Mn3": "6 O at 1.85 to 1.95 Å [MnO₆ octahedron, angles 79 to 97°]", "Mn5": "6 O at 2.11 to 2.29 Å", "Sn": "6 O at 1.99 to 2.09 Å [SnO₆ octahedron, angles 77 to 99°]", "P1, P2, P3, P4, P5 and P6": "4 O at 1.49 to 1.57 Å", "O1, O17 and O21": "1 P at 1.53 to 1.54 Å and 1 Sn at 1.99 to 2.01 Å (P–O–Sn 147 to 152°)", "O2, O3, O6, O7, O10 and O11": "1 P at 1.54 to 1.57 Å and 2 Mn (1 at 1.92 to 2.00 and 1 at 2.20 to 2.28 Å)", "O4, O5, O8, O9, O12, O13, O16, O20 and O24": "1 P at 1.49 to 1.54 Å and 1 Mn at 1.85 to 2.03 Å (P–O–Mn 149 to 156°)", "O14, O18 and O23": "1 P at 1.56 to 1.57 Å, 1 Sn at 2.06 to 2.09 Å and 1 Mn at 2.23 to 2.29 Å", "O15, O19 and O22": "1 P at 1.52 to 1.54 Å and 2 Mn at 2.01 to 2.22 Å"}, "shortest_distances_of_other_pairs_Å": {"Mn–Mn": 2.94, "Mn–Sn": 3.11}, "lowest_mixture_of_other_formulas": [{"formula": "MnPO4", "space_group": "P2_1/c", "share_of_atoms": 0.667, "formation_energy_eV_per_atom": -2.34, "structure_is_by_analogy": true}, {"formula": "Mn2P2O7", "space_group": "C2/m", "share_of_atoms": 0.153, "formation_energy_eV_per_atom": -2.459}, {"formula": "SnP2O7", "space_group": "P-1", "share_of_atoms": 0.139, "formation_energy_eV_per_atom": -2.341, "structure_is_from": "the Materials Project"}, {"formula": "SnO2", "space_group": "P4_2/mnm", "share_of_atoms": 0.042, "formation_energy_eV_per_atom": -1.968, "structure_is_from": "the Materials Project"}], "energy_above_that_mixture_meV_per_atom": 42}, "structure": {"cell": {"a": 8.506, "b": 8.508, "c": 8.564, "alpha": 61.09, "beta": 60.25, "gamma": 60.05}, "sites": [["Mn", "1a", 0, 0, 0], ["Mn", "1a", 0.1367, 0.5736, 0.1392], ["Mn", "1a", 0.2854, 0.1375, 0.2853], ["Mn", "1a", 0.4891, 0.5041, 0.4982], ["Mn", "1a", 0.6387, 0.0837, 0.6319], ["Sn", "1a", 0.7823, 0.6393, 0.7855], ["P", "1a", 0.1011, 0.8254, 0.6783], ["P", "1a", 0.1887, 0.3184, 0.5901], ["P", "1a", 0.3871, 0.8255, 0.0981], ["P", "1a", 0.5993, 0.3037, 0.9029], ["P", "1a", 0.6739, 0.8138, 0.3949], ["P", "1a", 0.8942, 0.3163, 0.1878], ["O", "1a", 0.0262, 0.5073, 0.6133], ["O", "1a", 0.0637, 0.3254, 0.2052], ["O", "1a", 0.0855, 0.8138, 0.8706], ["O", "1a", 0.1413, 0.0029, 0.5155], ["O", "1a", 0.1556, 0.1445, 0.7494], ["O", "1a", 0.2062, 0.3259, 0.3965], ["O", "1a", 0.2188, 0.815, 0.0813], ["O", "1a", 0.2477, 0.6377, 0.6462], ["O", "1a", 0.3278, 0.0082, 0.1378], ["O", "1a", 0.383, 0.3171, 0.5645], ["O", "1a", 0.4015, 0.3203, 0.0693], ["O", "1a", 0.4553, 0.6434, 0.2418], ["O", "1a", 0.5178, 0.0002, 0.3301], ["O", "1a", 0.5476, 0.8465, 0.899], ["O", "1a", 0.5818, 0.2871, 0.7439], ["O", "1a", 0.6195, 0.6384, 0.4772], ["O", "1a", 0.6221, 0.4933, 0.8497], ["O", "1a", 0.6909, 0.8399, 0.5541], ["O", "1a", 0.729, 0.3158, 0.3784], ["O", "1a", 0.7619, 0.1311, 0.9626], ["O", "1a", 0.849, 0.4984, 0.0243], ["O", "1a", 0.8685, 0.7839, 0.2372], ["O", "1a", 0.9001, 0.8455, 0.6961], ["O", "1a", 0.9447, 0.1353, 0.1551]], "relaxed_in": "r²SCAN+U (U = 1.7 eV on Mn)", "before_relaxation": {"source": "a calculated one from the Materials Project", "space_group": "R3", "cell": {"a": 8.665, "c": 21.343}, "sites": [["Mn", "3a", 0, 0, 0], ["Mn", "3a", 0, 0, 0.1422], ["Mn", "3a", 0, 0, 0.3523], ["Mn", "3a", 0, 0, 0.4974], ["Mn", "3a", 0, 0, 0.6415], ["Sn", "3a", 0, 0, 0.8527], ["P", "9b", 0.0035, 0.7124, 0.2475], ["P", "9b", 0.036, 0.369, 0.4122], ["O", "9b", 0.0013, 0.8055, 0.3079], ["O", "9b", 0.0034, 0.8049, 0.1867], ["O", "9b", 0.0067, 0.2024, 0.6866], ["O", "9b", 0.0164, 0.18, 0.4174], ["O", "9b", 0.0203, 0.8336, 0.92], ["O", "9b", 0.1313, 0.4596, 0.4739], ["O", "9b", 0.1689, 0.4858, 0.7424], ["O", "9b", 0.1698, 0.6884, 0.2418]]}}, "notes_on_the_results": {"notes": ["The crystal's relaxation began in space group R3 with 36 atoms in the primitive cell, and didn't keep that symmetry.", "Through their 6 O, Mn1, Mn3 and Mn4 each share a face with 1 Mn, and corners with 6 P. Through its 6 O, Mn2 shares faces with 2 Mn, and corners with 6 P. Through its 6 O, Mn5 shares faces with 1 Mn and 1 Sn, and corners with 6 P. Through its 6 O, Sn shares a face with 1 Mn, and corners with 6 P. Through its 4 O, each P shares corners with 5 Mn and 1 Sn.", "No other structure of this formula was found to lie lower.", "Occupations of the d shells' natural orbitals, out of 1 for each spin, with U = 1.7 eV on Mn: Mn5, majority 1.00 × 2, 0.99 × 3 and minority 0.08, 0.07, 0.02 × 3; Mn4, majority 0.99 × 3, 0.98, 0.39 and minority 0.22, 0.14, 0.09, 0.07, 0.06; Mn3, majority 0.99 × 3, 0.46 × 2 and minority 0.29, 0.28, 0.15, 0.14, 0.11; Mn2, majority 1.00 × 2, 0.99 × 3 and minority 0.07 × 2, 0.02 × 3. Other sites are left out.", "The electrons with a U may settle in several states, and this is the lowest that a search found in this cell. The orbitals with a U have less symmetry than the starting structure, and the atoms were free to follow.", "The band gap runs from the top of the valence bands at the zone-boundary point k = (0, 0.5, 0.5) in the minority spin to the bottom of the conduction bands at the zone-boundary point k = (0.5, 0.5, 0) in the other. The least direct gap within one spin lies at the zone-boundary point k = (0, 0.5, 0.5). Here k is in the reciprocal axes of the conventional cell."]}, "run_times": {"relaxation_and_ground_state": ["The learned potential PET-OMat, first guess at the structure, which DFT may not use (36 atoms): 12 s on 4 vCPUs (AMD EPYC).", "r²SCAN+U single point, 56 runs (spin-polarised): from 17 s (36 atoms, 3×3×3 k-mesh) to 2.8 min (36 atoms, 192 k-points) on 16 vCPUs (AMD EPYC), summing to 48 min.", "r²SCAN+U search for the lowest filling of the orbitals, 3 runs (36 atoms, spin-polarised, light settings): from 71 s (8 k-points) to 21 min (9 k-points) on 4 vCPUs, summing to 25 min.", "r²SCAN+U relaxation, 8 runs (spin-polarised): from 1.9 min (36 atoms, 48 k-points, 9 steps) to 7.2 min (36 atoms, 48 k-points, 23 steps) on 16 vCPUs (AMD EPYC), summing to 27 min.", "r²SCAN+U single point with band energies, 4 runs (36 atoms, spin-polarised): from 32 s (3×3×3 k-mesh, bands at 18 k-points) to 4.6 min (120 k-points, bands at 230 k-points) on 16 vCPUs (AMD EPYC), summing to 9.3 min.", "r²SCAN+U+SOC single point with band energies (36 atoms, 3×3×3 k-mesh, bands at 18 k-points): 1.8 min on 16 vCPUs (AMD EPYC).", "Together these used 25 vCPU-hours."]}}